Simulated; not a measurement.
{"formula": "Sc2TeS2", "space_group": "Immm", "property": "point defect", "of": {"defect": "S on Te's site"}, "method": {"name": "HSE06 supercell at one k-point, with the atoms held where r²SCAN+rVV10 left them after a search in PBEsol, and corrected for its size", "program": "VASP 6.6.1, with our DFT code for the band gap and the permittivities, and pydefect 0.10.1 for the correction"}, "notes": ["Charges from +2 to −2 were calculated, in a supercell of 50 atoms whose images lie 10.9 Å apart. There, at one mean-value k-point, away from Γ, VASP relaxed 15 defect structures with PBEsol, and then, with r²SCAN+rVV10, the best at each charge that the defect held. A relaxation stops, often at its first step in the second functional, once it is predicted to gain under 4 meV more in the first or 8 meV in the second, and that gain is counted. One that runs out of steps may have up to 50 meV left. The size correction (after Kumagai and Oba) uses a static permittivity of 17 to 24 by axis.", "An electron that might trap itself beside it wasn't sought. Only the nearest neighbours are listed, so longer bonds may be left out.", "The remaining notes are on the crystal's structure and ground state.", "Without spin–orbit coupling, a narrow gap in r²SCAN+rVV10 of a compound of Sb, Te, Hg or Tl can be too wide as well as too narrow."], "values": {"host_band_gap_eV": 1.53, "stable_charges": [0], "transition_levels": []}, "structure": {"cell": {"a": 3.9, "b": 5.079, "c": 12.531}, "sites": [["Sc", "4i", 0, 0, 0.1707], ["Te", "2b", 0, 0.5, 0.5], ["S", "4j", 0.5, 0, 0.3044]], "relaxed_in": "r²SCAN+rVV10", "starting_structure": "a calculated one, made by putting other elements into a structure from the Materials Project or the Crystallography Open Database and relaxing it with the learned potential PET-OMat"}, "ground_state": {"method": "r²SCAN+rVV10", "program": "our DFT code", "energy_above_hull_meV_per_atom": 25, "magnetic_order": "none"}, "notes_on_the_results": {"notes": ["VASP then ran HSE06 on one of the defect's structures and on the perfect cell, with the atoms held. Those are the states that were stable in r²SCAN or might become so, and the hybrid hasn't tested any other charge. The valence-band top is the perfect cell's highest level, moved by r²SCAN's step from its k-point to the true top, and the gap of 1.5 eV is HSE06's by our DFT code. These values leave out spin–orbit coupling, which narrows the ground state's gap by 0.08 eV.", "The defect is neutral at every Fermi level, with no level found in the gap. No positive state was found to be stable in the gap. No negative state was found to be stable in the gap.", "Counting from the valence-band top, the study from r²SCAN+rVV10's energies, in the same gap, has no level in the gap.", "At a charge of 0, it has 4 Sc at 2.67 to 2.69 Å, where Te had 4 Sc at 2.89 Å."], "on_the_method": {"known_error": "This sort of defect wasn't checked systematically, but donors' levels deeper than 0.1 eV were 0.3 eV from measured ones on average, and anion vacancies' 0.5 eV."}}, "run_times": {"this_property": ["Our DFT code, r²SCAN single point, 2 runs (5 atoms): 5 s (72 k-points) and 12 s (320 k-points) on 4 vCPUs (AMD EPYC).", "Our DFT code, r²SCAN single point with band energies, 3 runs (5 atoms, 72 k-points): from 7 s (bands at 12 k-points) to 46 s (bands at 109 k-points) on 4 vCPUs, summing to 61 s.", "Our DFT code, HSE06 single point with band energies (5 atoms, 144 k-points, bands at 6 k-points): 1.8 min on 16 vCPUs (Intel Xeon).", "Our DFT code, r²SCAN single point with band energies (5 atoms, 243 k-points, bands at 4 k-points): 4 s on 4 vCPUs (AMD EPYC 9R45).", "Our DFT code, r²SCAN DFPT Γ-point phonons, permittivity and Born charges with their ground state (5 atoms, 144 k-points, 576-point k-mesh for the density and further k-points of its own for the field's response): 1.9 min on 4 vCPUs (Intel Xeon Platinum 8375C).", "pydefect, finite-size charge corrections, 19 runs: 2 to 7 s each on 4 vCPUs (AMD EPYC), summing to 61 s.", "Its runs, timed or not, include those on the perfect crystal, and the semilocal search for the defect's structures."]}}